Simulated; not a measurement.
{"formula": "ScPdAuSn", "space_group": "F-43m", "property": "orbital make-up of the electronic states", "method": {"name": "r²SCAN, with Löwdin's projections of the states", "program": "our DFT code", "known_error": "In our tests on 61 crystals, our DFT code and VASP agreed within 0.05 eV on a centre and 1 point on a share nine times in ten, but another choice of orbitals often changes a share by 10 to 60% of itself, and typically moves a centre by 0.1 eV, or by 0.3 for an early metal's d and 0.7 for a metal's p."}, "notes": ["Our DFT code projects the states on free atoms' orbitals, made orthogonal by Löwdin's method, and our own script averages over energy, so counts and shares are approximate.", "A shell's centre is the mean energy of the middle 80% of its filled states, over all its element's atoms, and its marks are the means around their 10% and 90% points. Its count includes its share of the bonds, so a formally empty shell has one too.", "Energies are from the Fermi level, and states are counted down to −12 eV, or −17 for Sc 3d, Sn 5s and Sn 5p. A shell may have gaps between its marks, so its centre is a mean and needn't be a level. Weight in a distant band can pull a mark far out, and the centre too.", "Densities of states are of both spins, and are converged to about 5%, except beside narrow peaks and in dips. Those at the Fermi level are averaged over about 0.1 eV, so beside a steep edge they take in its tail.", "The rest of the states lies in shells that aren't named, such as most elements' outer s, or in no orbital, as between the atoms. Most metals' empty p shells aren't projected on, so their neighbours' counts and shares take in part of that weight.", "The d shell of Sc is wide enough to take in part of the neighbours' states, so its weight in the filled states and at the Fermi level can be too high.", "These states are calculated without spin–orbit coupling, which would split Au 5d and Sn 5p."], "values": {"filled_shells": {"Sc 3d": {"electrons_per_atom": 1.9, "centre_eV": -2.57, "lower_mark_eV": -6.4, "upper_mark_eV": -0.3}, "Pd 4d": {"electrons_per_atom": 9.4, "centre_eV": -3.19, "lower_mark_eV": -4.6, "upper_mark_eV": -1.8}, "Au 5d": {"electrons_per_atom": 9.6, "centre_eV": -5.43, "lower_mark_eV": -6.2, "upper_mark_eV": -3.7}, "Sn 5s": {"electrons_per_atom": 1.4, "centre_eV": -8.19, "lower_mark_eV": -9.8, "upper_mark_eV": -2.3}, "Sn 5p": {"electrons_per_atom": 3.1, "centre_eV": -3.69, "lower_mark_eV": -6.5, "upper_mark_eV": -0.7}}, "states_at_the_fermi_level_per_eV_per_atom": 0.37, "mean_states_per_eV_per_atom_in_ranges_from_the_fermi_level": {"−1.5 to 0 eV": 0.45, "−0.3 to 0 eV": 0.45, "0 to 0.3 eV": 0.32, "0 to 1.5 eV": 0.38}, "shares_at_the_fermi_level_percent": {"Sc 3d": 45, "Sn 5p": 21, "Pd 4d": 12, "Au 5d": 6, "Sn 5s": 2, "the rest": 15}, "states_at_the_fermi_level_per_eV_per_atom_of_its_element": {"Sc 3d": 0.66, "Pd 4d": 0.18, "Au 5d": 0.088, "Sn 5s": 0.036, "Sn 5p": 0.3}}, "structure": {"cell": {"a": 6.656}, "sites": [["Sc", "4a", 0, 0, 0], ["Pd", "4c", 0.25, 0.25, 0.25], ["Au", "4d", 0.75, 0.75, 0.75], ["Sn", "4b", 0.5, 0.5, 0.5]], "relaxed_in": "r²SCAN", "starting_structure": "a calculated one from the Alexandria database"}, "ground_state": {"method": "r²SCAN", "program": "our DFT code", "energy_above_hull_meV_per_atom": 92, "magnetic_order": "none"}, "notes_on_the_results": {"notes": ["Within 1.5 eV of the Fermi level the density of states, per eV and atom and averaged over about 0.1 eV, is highest (0.73) at the upper end of that range. Within 1.5 eV of the Fermi level it is lowest (0.27) at +0.45 eV."]}, "run_times": {"this_property": ["Our DFT code, r²SCAN single point with density of states (4 atoms, 9×9×9 k-mesh, 17×17×17 k-mesh for the density of states): 19 s on 4 vCPUs (AMD EPYC)."]}}